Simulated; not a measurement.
{"formula": "Cu2ZnGeTe3S", "space_group": "Cm", "property": "point defect", "of": {"defect": "Cu vacancy"}, "method": {"name": "HSE06 supercell at one k-point, with the atoms held where r²SCAN+rVV10 left them after a search in PBEsol, and corrected for its size", "program": "VASP 6.6.1, with our DFT code for the band gap and the permittivities, and pydefect 0.10.1 for the correction", "known_error": "This sort of defect wasn't checked systematically, but donors' levels deeper than 0.1 eV were 0.3 eV from measured ones on average, and anion vacancies' 0.5 eV; those tests had no host whose gap r²SCAN closes."}, "notes": ["Charges from +1 to −1 were calculated, in a supercell of 48 atoms whose images lie 10.9 Å apart. There, at one mean-value k-point, away from Γ, VASP relaxed six defect structures with PBEsol, and then, with r²SCAN+rVV10, the best at each charge that the defect held. A relaxation stops, often at its first step in the second functional, once it is predicted to gain under 4 meV more in the first or 8 meV in the second, and that gain is counted. One that runs out of steps may have up to 50 meV left. The size correction (after Kumagai and Oba) uses a static permittivity of 10.8 to 11.8 by axis, from our DFT code's perturbation theory with r²SCAN. That functional gives this crystal next to no gap, so the permittivity is a rough one, from a coarse k-mesh that avoids the points of high symmetry, and with the response to a field in HSE06.", "A shallow level's depth isn't the hybrid's own, since the model takes its mass and permittivity from the study in r²SCAN.", "The remaining notes are on the crystal's structure and ground state.", "r²SCAN+rVV10 puts Cu's and Ag's filled d levels too high, so such a compound's gap is typically 0.6 to 1.1 eV too narrow, and can close."], "caution": "Some of these results are doubtful; see the notes after them.", "values": {"host_band_gap_eV": 0.49, "stable_charges": [0, -1], "transition_levels": [{"charges": "0/-1", "above_valence_band_eV": 0.05, "below_conduction_band_eV": 0.44, "kind": "shallow acceptor"}]}, "structure": {"cell": {"a": 8.185, "b": 8.263, "c": 7.051, "beta": 124.96}, "sites": [["Cu", "4b", 0, 0.2235, 0], ["Zn", "2a", 0.4655, 0, 0.4591], ["Ge", "2a", 0.0059, 0, 0.4673], ["Te", "2a", 0.613, 0, 0.2034], ["Te", "4b", 0.1221, 0.2503, 0.7407], ["S", "2a", 0.112, 0, 0.2246]], "relaxed_in": "r²SCAN+rVV10", "starting_structure": "a calculated one from the Open Quantum Materials Database"}, "ground_state": {"method": "r²SCAN+rVV10", "program": "our DFT code", "energy_above_hull_meV_per_atom": 61, "magnetic_order": "none"}, "notes_on_the_results": {"notes": ["VASP then ran HSE06 on two of the defect's structures and on the perfect cell, with the atoms held. Those are the states that were stable in r²SCAN or might become so, and the hybrid hasn't tested any other charge. The valence-band top is the perfect cell's highest level, moved by r²SCAN's step from its k-point to the true top, and the gap of 0.5 eV is HSE06's by our DFT code. Spin–orbit coupling is left out, and may narrow that gap by up to a few tenths of an eV.", "As the Fermi level rises through the gap, the defect's charge goes from 0 to −1. (0/−1) is shallow: no deeper state of its hole was found, and a hydrogen-like model with a calculated band mass of 0.44 free-electron masses binds it by roughly 0.046 eV. No positive state was found to be stable in the gap.", "Counting from the valence-band top, the study from r²SCAN+rVV10's energies, in the same gap, has (0/−1) shallow, about 0.046 eV from the valence-band top by a hydrogen-like model.", "At a charge of −1, its nearest S (at first 2.26 Å away) moves by under 0.05 Å on average, and its 3 nearest Te (at first 2.54 to 2.57 Å away) move about 0.15 Å inwards.", "In HSE06 some of the charge is in a band at a charge of 0, so that state is left out.", "These further numbers aren't settled. A state at a charge of 0 isn't counted, since some of the charge is in a band. If it is counted, then by HSE06's own states, at 0 and −1, (0/−1) lies 0.04 eV inside the valence band. The energy of so spread a hole depends on the cell. At its one k-point, the perfect crystal's highest filled level lies 0.27 eV below the valence-band top, and the hole gains up to 0.11 eV by exchange with itself.", "With so narrow a gap in r²SCAN the bands are far from parabolic, so the band mass is rough, and so is a shallow level's depth.", "In r²SCAN+rVV10 the crystal's bands meet or nearly do, so its step to the valence-band top is rough."]}, "run_times": {"this_property": ["Our DFT code, r²SCAN single point, 2 runs (8 atoms): 25 s (60 k-points) and 35 s (200 k-points) on 4 vCPUs (Intel Xeon).", "Our DFT code, r²SCAN single point with band energies, 4 runs (8 atoms): from 14 s (100 k-points, bands at 4 k-points) to 1.8 min (128 k-points, bands at 1,053 k-points) on 4 vCPUs (Intel Xeon), summing to 3.5 min.", "Our DFT code, HSE06 single point with band energies, 2 runs (8 atoms, 75 k-points): 76 s (bands at 5 k-points) and 1.9 min (bands at 3 k-points) on 16 vCPUs (AMD EPYC).", "Our DFT code, HSE06 single point (8 atoms, 75 k-points): 72 s on 16 vCPUs (AMD EPYC).", "Our DFT code, r²SCAN DFPT permittivity and Born charges with their ground state, stopped by an error (8 atoms, 45 k-points): 2.5 min on 16 vCPUs (AMD EPYC).", "Our DFT code, HSE06 DFPT permittivity and Born charges with their ground state (8 atoms, 45 k-points): 14 min on 16 vCPUs (AMD EPYC).", "Our DFT code, r²SCAN DFPT Γ-point phonons with their ground state (8 atoms, 45 k-points): 30 min on 4 vCPUs (AMD EPYC 9R45).", "pydefect, finite-size charge corrections, 6 runs: 2 to 3 s each on 4 vCPUs, summing to 14 s.", "Its runs, timed or not, include those on the perfect crystal, and the semilocal search for the defect's structures."]}}